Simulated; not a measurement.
{"formula": "SrCa3O4", "space_group": "Pm-3m", "property": "spin–orbit splittings at the band edges", "method": {"name": "r²SCAN with spin–orbit coupling", "program": "dft", "known_error": "In our tests on 11 semiconductors with no atom heavier than tellurium, r²SCAN's split-off energies were typically 5% under the measured ones (in Carrier and Wei, arXiv:cond-mat/0403409), while its gaps are usually too narrow, and its spin splittings have had only one test against measurement (Sakano et al., arXiv:1205.3005)."}, "notes": ["The bands, and so the gap, were made self-consistent with spin–orbit coupling, with no atom moved.", "The crystal has an inversion, which with time reversal keeps every level twofold, so no band's spins are split.", "The remaining notes are on the crystal's structure and ground state.", "The gap in r²SCAN is typically 20 to 30% too narrow, by our tests."], "structure": {"cell": {"a": 4.901}, "sites": [["Sr", "1a", 0, 0, 0], ["Ca", "3c", 0, 0.5, 0.5], ["O", "1b", 0.5, 0.5, 0.5], ["O", "3d", 0.5, 0, 0]], "relaxed_in": "r²SCAN", "starting_structure": "a calculated one from the Materials Project"}, "values": {"r²SCAN_gap_without_the_coupling_eV": 3.9, "r²SCAN_gap_with_the_coupling_eV": 3.86, "valence_top_at": "Γ", "conduction_bottom_at": "Γ", "valence_split_off_energy_eV": 0.1, "valence_spin_splitting_meV": 0, "valence_spin_splitting_coefficient_α_eV_Å": 0, "conduction_split_off_energy_eV": 0.004, "conduction_spin_splitting_meV": 0, "conduction_spin_splitting_coefficient_α_eV_Å": 0}, "ground_state": {"method": "r²SCAN", "program": "dft", "energy_above_hull_meV_per_atom": 45, "magnetic_order": "none"}, "notes_on_the_results": {"notes": ["Without the coupling, the valence edge at Γ is a threefold level. With it, the edge there is fourfold, counting spins, and a twofold level lies 104 meV lower, which is the split-off energy.", "Without the coupling, the conduction edge at Γ is a threefold level. With it, the edge there is fourfold, counting spins, and a twofold level lies 3.7 meV higher, which is the split-off energy."]}, "run_times": {"this_property": ["r²SCAN+SOC single point with band energies (8 atoms, 5×5×5 k-mesh, with a search for the band edges over many further k-points): 4 s on 16 vCPUs (AMD EPYC)."]}}